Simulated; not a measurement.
{"formula": "MgHgS2", "space_group": "P3m1", "property": "quasiparticle band gap", "method": {"name": "G₀W₀ from r²SCAN, without phonons or spin–orbit coupling, but for the values that name the coupling", "program": "dft", "known_error": "In our tests on 16 semiconductors with heavy atoms, none an oxide, G₀W₀ from r²SCAN missed the measured band gap by 0.2 eV on average without spin–orbit coupling, and by 0.13 with it."}, "notes": ["For the gap with spin–orbit coupling, each band edge is moved as the coupling moves it in r²SCAN.", "The DFT code gives the quasiparticle levels, and our own scripts extrapolate them in plane waves and k-points and interpolate them onto a denser mesh of k-points."], "caution": "The crystal's structure or ground state is in some doubt; see the notes after the results.", "structure": {"cell": {"a": 4.108, "c": 6.66}, "sites": [["Mg", "1a", 0, 0, 0], ["Hg", "1b", "1/3", "2/3", 0.4892], ["S", "1a", 0, 0, 0.6309], ["S", "1b", "1/3", "2/3", 0.105]], "relaxed_in": "r²SCAN", "starting_structure": "a calculated one from the Open Quantum Materials Database"}, "values": {"band_gap_eV": 1.99, "gap_type": "direct", "valence_top_at": "Γ", "conduction_bottom_at": "Γ", "least_direct_gap_eV": 1.99, "numerical_error_eV": 0.07, "quasiparticle_weight_at_valence_top": 0.75, "quasiparticle_weight_at_conduction_bottom": 0.79, "gap_between_the_same_states_in_r²SCAN_eV": 1.16, "gap_between_the_same_states_with_bare_exchange_eV": 7.0, "band_gap_with_spin_orbit_eV": 1.96, "least_direct_gap_with_spin_orbit_eV": 1.96}, "ground_state": {"method": "r²SCAN", "program": "dft", "energy_above_hull_meV_per_atom": 40, "band_gap_eV": 1.16, "band_gap_with_spin_orbit_eV": 1.13, "magnetic_order": "none"}, "notes_on_the_results": {"notes": ["On 144 k-points, with the screening and the empty bands cut off at 100 eV, G₀W₀'s gap is an unconverged 1.79 eV. Extrapolating the mesh, from 100 and 144 points, changes that by +0.04 eV. Extrapolating the basis, by runs with harder PAW files and cutoffs of up to 400 eV on a coarser mesh, and by a remainder that is fitted to higher cutoffs in small cells, changes it by +0.16 eV. The numerical error is about ±0.07 eV, mostly from the basis.", "The remaining notes are on the crystal's structure and ground state.", "Another structure of this formula, one from Alexandria in space group Pna2_1, lies 5 meV per atom below the crystal."]}, "run_times": {"this_property": ["G₀W₀@r²SCAN quasiparticle energies with their ground state, 6 runs (4 atoms): from 6 s (2×2×2 k-mesh, 242 bands, 100 eV screening cutoff) to 55 s (2×2×2 k-mesh, 1,790 bands, 400 eV screening cutoff) on 4 vCPUs (AMD EPYC), summing to 2.4 min.", "r²SCAN single point with band energies, 2 runs (4 atoms, 144 k-points): 5 s (bands at 1 k-point) and 7 s (bands at 29 k-points) on 4 vCPUs (AMD EPYC).", "r²SCAN+SOC single point with band energies (4 atoms, 144 k-points, with a search for the band edges over many further k-points): 6 s on 16 vCPUs (AMD EPYC).", "Together these used 12 vCPU-minutes."]}}